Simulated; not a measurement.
{"formula": "Rb4LaNp3Se8", "space_group": "R-3m", "property": "electric field gradients and quadrupole couplings", "method": {"name": "r²SCAN+rVV10", "program": "dft", "known_error": "In our tests on 74 crystals, none a known magnet or with a U, 83 quadrupole couplings lay typically 10% from the measured ones, but small ones can be far off, and in four salts with nearly degenerate d orbitals Fe's Mössbauer splittings were mostly 1.6 to 3 times too large."}, "notes": ["The gradients are for atoms at rest. Vzz is the tensor's principal value of largest size. A coupling is the size of eQVzz/h, for the isotope's tabulated quadrupole moment Q (Stone, IAEA, INDC(NDS)-0833, 2021). A site's number counts its element's sites in the structure's order.", "Spin–orbit coupling is left out, which can move the gradients at and beside Np. In our tests it moved some heavy elements' by next to nothing, and Bi's in Bi₂Se₃ by over half.", "The gradients are those of the magnetic state, whose order, uneven filling of the orbitals or slight distortion can give a site a gradient or an asymmetry that the structure's symmetry forbids. Where it makes a site's atoms differ, the largest is given. An NQR line leaves out the hyperfine field of that order, which would split it.", "The remaining notes are on the crystal's structure and ground state.", "A partly filled 5f shell has several states in r²SCAN, and a calculation can end in one that is up to 0.1 eV per atom above the lowest, with another gap and another ranking of the magnetic orders.", "The ground state's moments on neptunium are the spins alone, without the orbital moments that spin–orbit coupling brings. The real moments on neptunium, and their order, may be quite different, or they may vanish.", "r²SCAN puts the filled 5f levels of neptunium too high and the empty ones too low, so the real gap may be much wider than r²SCAN's.", "With spin–orbit coupling a gap in r²SCAN+rVV10 is usually too narrow, so it needn't be nearer the real one than the gap without.", "r²SCAN+rVV10 can choose the wrong magnetic order, or give one to a crystal that really has none."], "caution": "The crystal's structure or ground state is in some doubt; see the notes after the results.", "values": {"sites": {"Rb1": {"Vzz_1e21_V_per_m2": -4.5, "asymmetry": 0.0, "isotope": "87Rb", "quadrupole_coupling_size_MHz": 14.5, "highest_NQR_line_MHz": 7.26}, "Rb2": {"Vzz_1e21_V_per_m2": -4.23, "asymmetry": 0.02, "isotope": "87Rb", "quadrupole_coupling_size_MHz": 13.6, "highest_NQR_line_MHz": 6.82}, "La": {"Vzz_1e21_V_per_m2": 4.29, "asymmetry": 0.0, "Vzz_axis": "along c", "isotope": "139La", "quadrupole_coupling_size_MHz": 21.4, "highest_NQR_line_MHz": 4.58}, "Np": {"Vzz_1e21_V_per_m2": null}, "Se1": {"Vzz_1e21_V_per_m2": -0.84, "asymmetry": 0.0}, "Se2": {"Vzz_1e21_V_per_m2": -1.62, "asymmetry": 0.07}}}, "structure": {"cell": {"a": 8.715, "c": 23.676}, "sites": [["Rb", "3a", 0, 0, 0], ["Rb", "9e", 0.5, 0, 0], ["La", "3b", 0, 0, 0.5], ["Np", "9d", 0.5, 0, 0.5], ["Se", "6c", 0, 0, 0.2337], ["Se", "18h", 0.1645, 0.8355, 0.099]], "relaxed_in": "r²SCAN+rVV10", "starting_structure": "a calculated one from the Alexandria database"}, "ground_state": {"method": "r²SCAN+rVV10", "program": "dft", "energy_above_hull_meV_per_atom": 0, "magnetic_order": "ferromagnetic", "kind_of_order_is_decided_in_this_method": false}, "notes_on_the_results": {"notes": ["In 10²¹ V/m², Vzz comes out as +10.2 (asymmetry 0.25) at Np. That isn't given as a value, since the f shell may be partly filled, and this calculation can't be relied on for which of its orbitals are filled.", "The remaining notes are on the crystal's structure and ground state.", "The magnetic order is undecided, since the lowest states are too close to rank with confidence.", "The gap depends on the order: in r²SCAN+rVV10 and on the same k-points, another state, with opposed spins and no net moment, has a gap that is 0.19 eV wider."]}, "run_times": {"this_property": ["r²SCAN+rVV10 single point with electric field gradients (16 atoms, 256 k-points, spin-polarised): 16 min on 16 vCPUs (Intel Xeon)."]}}